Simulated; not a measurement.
{"formula": "Sc2PdGe2", "space_group": "P4/mbm", "property": "plasma frequency and Fermi velocity", "method": {"name": "r²SCAN", "program": "The DFT code and BoltzTraP2 26.3.1", "known_error": "In our tests on 28 metals, its plasma frequencies missed the measured ones by 13% in the median and were mostly too high, most of all in the magnets Fe and FeSn, at 1.7 and 2.6 times the measured."}, "notes": ["BoltzTraP2 interpolated the bands from 740 irreducible k-points. The sums over the Fermi surface are at 300 K, without spin–orbit coupling. The plasma frequency is Drude's, unscreened. All electrons are taken to have one mean free path λ, which isn't calculated. Correlations that make electrons heavier are left out."], "values": {"plasma_frequency_eV": 2.9, "rms_fermi_velocity_1e5_m_per_s": 3.1, "resistivity_times_mean_free_path_1e-16_ohm_m2": 19.9, "lowest_plasma_frequency_eV": 2.76, "highest_plasma_frequency_eV": 3.15, "resistivity_times_mean_free_path_along_best_axis_1e-16_ohm_m2": 15.5, "resistivity_times_mean_free_path_along_worst_axis_1e-16_ohm_m2": 23.2}, "structure": {"cell": {"a": 6.57, "c": 4.136}, "sites": [["Sc", "4g", 0.1694, 0.6694, 0], ["Pd", "2b", 0, 0, 0.5], ["Ge", "4h", 0.3624, 0.8624, 0.5]], "relaxed_in": "r²SCAN", "starting_structure": "a calculated one from the Alexandria database"}, "ground_state": {"method": "r²SCAN", "program": "dft", "energy_above_hull_meV_per_atom": 27, "magnetic_order": "none"}, "notes_on_the_results": {"notes": ["The plasma frequency is 2.76 eV in the ab plane and 3.15 along c, with a root mean square of 2.90. On their own k-mesh, these sums have 0.60 states per eV and atom at the Fermi level.", "The resistivity times λ is 23.2 × 10⁻¹⁶ Ω m² in the ab plane and 15.5 along c, with a harmonic mean of 19.9."]}, "run_times": {"this_property": ["r²SCAN single point with band energies (10 atoms, 250 k-points, bands at 54 k-points): 17 s on 4 vCPUs (AMD EPYC).", "r²SCAN single point with band energies, 6 runs (10 atoms, 250 k-points): from 7 s (bands at 120 k-points) to 20 s (bands at 740 k-points) on 16 vCPUs (AMD EPYC), summing to 80 s.", "BoltzTraP2, band interpolation and Boltzmann transport, 4 runs (10 atoms, 5 bands): from 3 s (54 irreducible k-points) to 4 s (740 irreducible k-points) on 4 vCPUs (AMD EPYC), summing to 13 s.", "Together these used 23 vCPU-minutes."]}}